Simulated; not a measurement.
{"formula": "EuIrSi3", "space_group": "I4mm", "property": "magnetic ground state among collinear orders", "method": {"name": "r²SCAN", "program": "dft", "known_error": "On compounds whose moments are Eu's in our tests, it told rightly whether a magnet has a net moment or is an antiferromagnet in 40 of 65, gave a net moment to 25 of the 51 antiferromagnets, and gave moments to all 6 that have no magnetic order. Its competing phases and elements may have used one too. Put on one zero, their energies agreed within 0.13 meV per atom in nine of ten, but about one magnetic run in fifty ended in another state."}, "notes": ["The moments are spins alone, and a site's is that within a sphere whose radius is about 0.4 of its atom's shortest bond.", "The values with spin–orbit coupling rest on a further run, with no atom moved and the spins started along c. All the others leave it out.", "r²SCAN puts Eu's filled 4f levels too high, which narrows the gap of a compound of divalent Eu or closes it, and its volume can be 5% too small. It also binds trivalent Eu too weakly, by about 0.6 eV for each Eu atom beyond its usual error, in our test against measurement.", "r²SCAN can choose the wrong magnetic order in a metal."], "caution": "Some of these results are doubtful; see the notes after them.", "structure": {"cell": {"a": 4.224, "c": 9.862}, "sites": [["Eu", "2a", 0, 0, 0], ["Ir", "2a", 0, 0, 0.3468], ["Si", "2a", 0, 0, 0.586], ["Si", "4b", 0, 0.5, 0.2379]], "relaxed_in": "r²SCAN", "starting_structure": "a calculated one from the Materials Project"}, "values": {"magnetic_order": "antiferromagnetic", "kind_of_order_is_decided_in_this_method": true, "net_moment_μB_per_formula_unit": 0.0, "site_moments_μB": {"Eu": [6.66, -6.66]}, "with_spin_orbit": {"sizes_of_spin_moments_μB": {"Eu": 6.62}}, "without_it_on_the_same_k_points": {"sizes_of_spin_moments_μB": {"Eu": 6.66}}, "list_of_orders": [{"order": "the ground state's order (spins opposed in none of the Eu–Eu pairs at 4.22 Å and all at 5.77 Å)", "energy_meV_per_magnetic_atom": -14.0}, {"order": "spins opposed in half of the Eu–Eu pairs at 4.22 Å and half at 5.77 Å", "energy_meV_per_magnetic_atom": -11.0}, {"order": "spins opposed in all of the Eu–Eu pairs at 4.22 Å and half at 5.77 Å", "energy_meV_per_magnetic_atom": -8.2}, {"order": "parallel spins", "energy_meV_per_magnetic_atom": 0}]}, "measured": ["The measured magnetic order of its Eu atoms is antiferromagnetic, in a commensurate pattern, at 4.2 K, by magnetisation and Mössbauer spectroscopy, on a polycrystal (Maurya et al., arXiv:1502.00285, 2015).", "A real order can be non-collinear, or repeat over a longer distance than any of the few arrangements that are calculated."], "ground_state": {"method": "r²SCAN", "program": "dft", "energy_above_hull_meV_per_atom": 0}, "notes_on_the_results": {"notes": ["By their coarse meshes of k-points, the list's energies can be several meV off.", "Spins are parallel out to 4.22 Å, and opposed in all of the Eu–Eu pairs at 5.77 Å and in none at 5.97 Å. The spins form alternating (001) layers, 4.9 Å apart.", "This is the lowest state found from four collinear starts. The list's distances and energies, per Eu, are from rougher runs with fewer k-points, on the structure relaxed from parallel spins. With the full k-points, and relaxed only where that promised a gain, this state lies 8.6 meV per Eu below parallel spins. Relaxing this order promised next to no gain, so its structure is the one to which the parallel start relaxed.", "Spin–orbit coupling takes the ground state's density of states at the Fermi level from 0.45 to 0.57 per eV per atom."]}}